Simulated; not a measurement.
{"formula": "PdH", "space_group": "Fm-3m", "property": "a first look at the mean thermal expansion and, from orthorhombic up, each axis's", "method": {"name": "quasi-harmonic phonons in a learned potential, starting from the crystal as relaxed in r²SCAN", "program": "the learned potential PET-OMat", "settings": {"potential": "PET-OMat"}, "in_general": "The potential, not DFT, relaxes the crystal, whose phonons are calculated with it pulled and pushed. Grüneisen's relation gives the expansion, at the volume of 0 K. A potential's phonons can change erratically with strain. Which axis expands most is often wrong. The potential gives the forces and stresses. Our own scripts relax the crystal and take its compliance and force constants by finite differences, phonopy interpolates those, and the scripts sum over the modes."}, "caution": "Some of these results are doubtful; see the notes after them.", "values": {"mean_linear_thermal_expansion_at_300_K_by_a_learned_potential_in_10⁻⁶/K": null, "mean_linear_thermal_expansion_from_300_to_1000_K_by_a_learned_potential_in_10⁻⁶/K": null, "mean_Grüneisen_parameter_at_300_K_by_a_learned_potential": null, "thermal_pressure_coefficient_at_300_K_by_a_learned_potential_in_MPa/K": null, "Reuss_bulk_modulus_at_300_K_by_a_learned_potential_in_GPa": null, "heat_capacity_at_constant_pressure_at_300_K_by_a_learned_potential_in_J/(K·mol_of_atoms)": null, "thermal_expansion_along_a_at_300_K_by_a_learned_potential_in_10⁻⁶/K": null, "thermal_expansion_along_b_at_300_K_by_a_learned_potential_in_10⁻⁶/K": null, "thermal_expansion_along_c_at_300_K_by_a_learned_potential_in_10⁻⁶/K": null}, "structure": {"cell": {"a": 4.101}, "sites": [["Pd", "4a", 0, 0, 0], ["H", "4b", 0.5, 0.5, 0.5]], "relaxed_in": "r²SCAN", "starting_structure": "a measured one from the Crystallography Open Database"}, "notes_on_the_results": {"notes": ["Thermal expansion, quasi-harmonic to first order, in the learned potential PET-OMat, which learned PBE: not settled, since on a structure that the potential relaxed and DFT didn't, the crystal's phonons, averaged over its pulls and pushes, have an imaginary mode of 489i cm⁻¹ at q = (0.43, 0.02, 0.02), which has 99% of its kinetic energy on H. It may be unstable, or turn so under a slight strain, but a potential can also invent such a mode. Here q is in the reciprocal axes of the conventional cell."]}, "run_times": {"this_calculation": ["The learned potential PET-OMat, relaxation (2 atoms): 8 s on 4 vCPUs (Intel Xeon).", "The learned potential PET-OMat, relaxation, and quasi-harmonic phonons in supercells (2-atom unit cell): 24 s on 4 vCPUs (Intel Xeon).", "Together these used 2.1 vCPU-minutes."]}}